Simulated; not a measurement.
{"formula": "Eu2GeSe4", "space_group": "P2_1/m", "property": "band gap", "method": {"name": "HSE06, without phonons or spin–orbit coupling", "program": "our DFT code", "known_error": "In our tests on three rock-salt chalcogenides of divalent europium, HSE06's gap was 1 to 1.5 eV narrower than the measured one, and we have no test on its other compounds."}, "notes": ["The least direct gap is taken within one spin.", "With divalent europium this gap depends on the code: VASP's is usually about 0.3 eV narrower than our DFT code's.", "HSE06 with spin–orbit coupling isn't set up here for magnets.", "Coordinates of k are in the reciprocal axes of the conventional cell.", "The remaining notes are on the crystal's structure and ground state.", "A real form can lie above another if it is made at high pressure or temperature. DFT can also misrank two forms, as r²SCAN puts rutile above anatase, and hcp Co above bcc.", "r²SCAN can make the volume of a compound of divalent Eu 5% too small.", "r²SCAN puts europium's filled 4f states too high, so the real gap may be much wider than r²SCAN's.", "r²SCAN+rVV10 can choose the wrong magnetic order, or give one to a crystal that really has none."], "caution": "The crystal's structure or ground state is in some doubt; see the notes after the results.", "structure": {"cell": {"a": 6.919, "b": 6.901, "c": 8.288, "beta": 107.63}, "sites": [["Eu", "2e", 0.2335, 0.25, 0.0602], ["Eu", "2e", 0.2479, 0.25, 0.5605], ["Ge", "2e", 0.7678, 0.25, 0.1937], ["Se", "2e", 0.5845, 0.25, 0.3921], ["Se", "2e", 0.5859, 0.25, 0.9029], ["Se", "4f", -0.0001, 0.5088, 0.2538]], "relaxed_in": "r²SCAN+rVV10", "starting_structure": "a calculated one from the Materials Project"}, "values": {"band_gap_eV": 1.53, "gap_type": "indirect", "valence_top_at": "Γ", "conduction_bottom_at": "zone-boundary point k = (0.5, 0, 0)", "least_direct_gap_eV": 1.6, "least_direct_gap_at": "zone-boundary point k = (0.5, 0, 0)", "band_gap_with_spin_orbit_eV": null}, "ground_state": {"method": "r²SCAN+rVV10", "program": "our DFT code", "energy_above_hull_meV_per_atom": 34, "band_gap_eV": 0.11, "magnetic_order": "ferromagnetic", "kind_of_order_is_decided_in_this_method": false}, "notes_on_the_results": {"notes": ["Both edges belong to the majority spin.", "The remaining notes are on the crystal's structure and ground state.", "Another structure of this formula, one built by analogy with a form of Sr₂GeSe₄, in space group Ama2, lies 21 meV per atom below the crystal.", "The magnetic order is undecided, since the lowest states are too close to rank with confidence."]}, "run_times": {"this_property": ["Our DFT code, HSE06 single point with band energies (14 atoms, 3×3×3 k-mesh, bands at 7 k-points, spin-polarised): 99 s on 16 vCPUs (AMD EPYC)."]}}